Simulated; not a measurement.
{"formula": "Sr2CoN2", "space_group": "I4/mmm", "property": "band gap and magnetic moments under pressure", "method": {"name": "r²SCAN, from cells of slightly less and more volume with the shape and atoms relaxed, at 0 K", "program": "dft", "known_error": "In our tests of r²SCAN on nine mostly stiff crystals without moments, the gap's dE/d ln V was on average 1.0 eV from the measured one and its dE/dP 7 meV per GPa, though a soft crystal's error per GPa can be many times that, and those tests say nothing of a magnet's slopes."}, "notes": ["The remaining notes are on the crystal's structure and ground state.", "r²SCAN can choose the wrong magnetic order, or give one to a crystal that really has none."], "caution": "The crystal's structure or ground state is in some doubt; see the notes after the results.", "structure": {"cell": {"a": 3.829, "c": 12.648}, "sites": [["Sr", "4e", 0, 0, 0.3484], ["Co", "2a", 0, 0, 0], ["N", "4e", 0, 0, 0.1402]], "relaxed_in": "r²SCAN", "starting_structure": "a calculated one from the Materials Project"}, "values": {"gap_slope_with_pressure_meV_per_GPa": -33.3, "gap_slope_with_log_volume_eV": 2.49, "least_direct_gap_slope_with_log_volume_eV": 1.17, "log_moment_slope_with_log_volume": 0.14, "hydrostatic_bulk_modulus_GPa": 74.7}, "ground_state": {"method": "r²SCAN", "program": "dft", "energy_above_hull_meV_per_atom": 0, "band_gap_eV": 0.7, "magnetic_order": "antiferromagnetic"}, "notes_on_the_results": {"notes": ["With 2% less and more volume (steps of 0.02 in ln V), and the shape and atoms relaxed, in the same magnetic order, the pressure changes by +1.56 and −1.43 GPa, which is a bulk modulus of 74.7 GPa. Each 1% of volume changes a by 0.39% and c by 0.22%.", "The r²SCAN gap changes by −51 meV when squeezed and by +49 meV when stretched, so dE/d ln V is 2.49 eV and dE/dP is −33.3 meV per GPa.", "The least direct gap changes by −24 meV when squeezed and by +23 meV when stretched, so its dE/d ln V is 1.17 eV and its dE/dP is −15.7 meV per GPa.", "The integral of the spin density's size, which is 0.65 μB per atom, changes by −0.29% when squeezed and by +0.28% when stretched, so d ln m/d ln V is 0.14.", "The remaining notes are on the crystal's structure and ground state.", "Without a U, the gap in r²SCAN of a compound with moments on an open d shell can be several times too narrow."]}, "run_times": {"this_property": ["r²SCAN relaxation in a fixed cell, 7 runs (10 atoms, 225 k-points, spin-polarised): from 10 s (1 step) to 15 s (3 steps) on 16 vCPUs (AMD EPYC), summing to 87 s.", "r²SCAN single point with band energies, 3 runs (10 atoms, 225 k-points, spin-polarised): from 12 s (bands at 64 k-points) to 14 s (bands at 66 k-points) on 16 vCPUs (AMD EPYC), summing to 38 s.", "Together these used 33 vCPU-minutes."]}}